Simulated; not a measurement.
{"formula": "Sr3Zn7Al2", "space_group": "R-3m", "property": "orbital make-up of the electronic states", "method": {"name": "r²SCAN, with Löwdin's projections of the states", "program": "our DFT code", "known_error": "In our tests on 61 crystals, our DFT code and VASP agreed within 0.05 eV on a centre and 1 point on a share nine times in ten, but another choice of orbitals often changes a share by 10 to 60% of itself, and typically moves a centre by 0.1 eV, or by 0.3 for an early metal's d and 0.7 for a metal's p."}, "notes": ["Our DFT code projects the states on free atoms' orbitals, made orthogonal by Löwdin's method, and our own script averages over energy, so counts and shares are approximate.", "A shell's centre is the mean energy of the middle 80% of its filled states, over all its element's atoms, and its marks are the means around their 10% and 90% points. Its count includes its share of the bonds, so a formally empty shell has one too.", "In our tests against measurement (in arXiv:1505.05245 and arXiv:2007.11150), r²SCAN put the d states of Zn and Cd 1.6 to 3.2 eV too high.", "Energies are from the Fermi level, and states are counted down to −17 eV. A shell may have gaps between its marks, so its centre is a mean and needn't be a level. Weight in a distant band can pull a mark far out, and the centre too.", "Densities of states are of both spins, and are converged to about 5%, except beside narrow peaks and in dips. Those at the Fermi level are averaged over about 0.1 eV, so beside a steep edge they take in its tail.", "The rest of the states lies in shells that aren't named, such as most elements' outer s, or in no orbital, as between the atoms. Most metals' empty p shells aren't projected on, so their neighbours' counts and shares take in part of that weight.", "The empty d shell of Sr is projected on for the shares, and not for the counts.", "The d shell of Sr is wide enough to take in part of the neighbours' states, so its weight at the Fermi level can be too high."], "structure": {"cell": {"a": 5.694, "c": 26.295}, "sites": [["Sr", "3a", 0, 0, 0], ["Sr", "6c", 0, 0, 0.1433], ["Zn", "3b", 0, 0, 0.5], ["Zn", "18h", 0.166, 0.834, 0.253], ["Al", "6c", 0, 0, 0.3341]], "relaxed_in": "r²SCAN", "starting_structure": "a calculated one from the Alexandria database"}, "values": {"filled_shells": {"Zn 3d": {"electrons_per_atom": 10.0, "centre_eV": -7.37, "lower_mark_eV": -7.7, "upper_mark_eV": -7.1}, "Al 3p": {"electrons_per_atom": 3.1, "centre_eV": -3.09, "lower_mark_eV": -7.1, "upper_mark_eV": -0.5}}, "states_at_the_fermi_level_per_eV_per_atom": 0.39, "mean_states_per_eV_per_atom_in_ranges_from_the_fermi_level": {"−1.5 to 0 eV": 0.44, "−0.3 to 0 eV": 0.41, "0 to 0.3 eV": 0.38, "0 to 1.5 eV": 0.37}, "shares_at_the_fermi_level_percent": {"Sr 4d": 40, "Al 3p": 19, "Zn 3d": 2, "the rest": 39}, "states_at_the_fermi_level_per_eV_per_atom_of_its_element": {"Sr 4d": 0.63, "Zn 3d": 0.01, "Al 3p": 0.44}}, "ground_state": {"method": "r²SCAN", "program": "our DFT code", "energy_above_hull_meV_per_atom": 83, "magnetic_order": "none"}, "notes_on_the_results": {"notes": ["Within 1.5 eV of the Fermi level the density of states, per eV and atom and averaged over about 0.1 eV, is highest (0.65) at −0.85 eV. It stays above half of that from −1.18 to +1.38 eV. Within 1.5 eV of the Fermi level it is lowest (0.28) at the upper end of that range."]}, "run_times": {"this_property": ["Our DFT code, r²SCAN single point with density of states, 2 runs (12 atoms, 8×8×8 k-mesh, 14×14×14 k-mesh for the density of states): 26 to 36 s each on 16 vCPUs (AMD EPYC).", "Of these, the runs added for the analysis of the shells (methods run: r²SCAN) used 9.6 vCPU-minutes.", "Of these, the runs added for the analysis of the Fermi level (methods run: r²SCAN) used 6.9 vCPU-minutes.", "A calculation may also rest on runs that weren't added for it."]}}